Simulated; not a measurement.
{"formula": "Sr3Te2O9", "space_group": "P6_3/mmc", "property": "spin–orbit splittings at the band edges", "method": {"name": "r²SCAN with spin–orbit coupling", "program": "dft", "known_error": "In our tests on 11 semiconductors with no atom heavier than tellurium, r²SCAN's split-off energies were typically 5% under the measured ones (in Carrier and Wei, arXiv:cond-mat/0403409), while its gaps are usually too narrow, and its spin splittings have had only one test against measurement (Sakano et al., arXiv:1205.3005)."}, "notes": ["The bands, and so the gap, were made self-consistent with spin–orbit coupling, with no atom moved.", "The crystal has an inversion, which with time reversal keeps every level twofold, so no band's spins are split.", "The remaining notes are on the crystal's structure and ground state.", "The gap in r²SCAN is typically 20 to 30% too narrow, by our tests."], "values": {"r²SCAN_gap_without_the_coupling_eV": 3.22, "r²SCAN_gap_with_the_coupling_eV": 3.22, "valence_top_at": "Γ", "conduction_bottom_at": "Γ", "valence_spin_splitting_meV": 0, "valence_spin_splitting_coefficient_α_eV_Å": 0, "conduction_spin_splitting_meV": 0, "conduction_spin_splitting_coefficient_α_eV_Å": 0}, "structure": {"cell": {"a": 5.661, "c": 13.97}, "sites": [["Sr", "2c", "1/3", "2/3", 0.25], ["Sr", "4f", "1/3", "2/3", 0.5551], ["Te", "4e", 0, 0, 0.1477], ["O", "6h", 0.8519, 0.7038, 0.25], ["O", "12k", 0.1698, 0.3396, 0.089]], "relaxed_in": "r²SCAN", "starting_structure": "a guess, made by putting other elements into another crystal's structure, and relaxing or resizing it with learned potentials"}, "ground_state": {"method": "r²SCAN", "program": "dft", "energy_above_hull_meV_per_atom": 62, "magnetic_order": "none"}, "notes_on_the_results": {"notes": ["Without the coupling, neither edge is a threefold level that lies clear of the other bands, so no split-off energy is given."]}, "run_times": {"this_property": ["r²SCAN+SOC single point with band energies (28 atoms, 32 k-points, with a search for the band edges over many further k-points): 21 s on 16 vCPUs (AMD EPYC)."]}}